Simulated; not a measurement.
{"material": "Ag(111) on Li-ended LiAlO₂(101) (γ-LiAlO₂ structure)", "family": "metal films on oxides and halides", "design": {"metal": "Ag(111)", "substrate": "LiAlO2(101):Li"}, "interface": "Ag(111) on Li-ended LiAlO₂(101) (γ-LiAlO₂ structure)", "metal_structure": "fcc", "model": "A clean film on a clean face, at 0 K. It is strained to a common cell with at least six of its atoms to a layer, and never to a smaller one or a multiple of that, even where the two lattices match, so it usually meets the face at many different sites. The work of adhesion is the work to part them, or twice the metal's surface energy if that is less. The contact angle follows from it by the Young–Dupré equation.", "method": "r²SCAN+rVV10 with PAW at 450 eV, in the DFT code. The learned potential PET-MAD searched for the face's reconstruction and the film's placing, and DFT relaxed the lowest that it found, with the ceramic's lower half held and the film's outer layers rigid. There is no dipole correction. Each material's crystal and surface energy, and an insulator's band edges, were calculated once beforehand, and aren't among this design's timed runs.", "check_against_measurements": {"summary": "The work of adhesion was compared with published wetting, mostly read at second hand (Harding 1970, Ogino 1973, Li 1992, Gladkikh 2015, and others). Nearly all is of liquid drops, whose works were divided by 0.78, the median ratio of the liquids' measured tensions to the calculated surface energies. On 46 pairs, changes were 0.73 J/m² off, against 0.84 for predicting none, but changes of substrate alone were no better than predicting none, and Fe, Co and Ni on silica came out about 1 J/m² too low. So the least change is supported only for a change of metal. A single contact angle, fitted to all pairs, does better, at 0.60. Pairs that reacted in the laboratory were left out, though some are allowed here, such as Ti on MgO. The angle was not scored, and the height and the barrier are unchecked. Three pairs that were found later, on Y₂O₃ and BaTiO₃, were missed by 0.4 to 0.6 J/m², and leave those figures nearly as they are. Only 16 of the listed crystals were compared, so the rest are unchecked, as are films of Sb, Bi and compounds.", "properties": {"work of adhesion": {"bar": "missed, with an error in a change of 0.73 J/m² where at most 0.45 was allowed, and 73% of signs right where 80% were needed", "least_change_taken_as_resolved": "0.8 J/m²"}}, "failed": {"a work of adhesion's change between two substrates": "an error in a change of 0.68 J/m², against a bar of 0.45 and 0.60 for predicting no change"}}, "warnings": ["This face's ending names its highest atoms, or an ionic crystal's highest cation, which needn't make up its whole outer plane."], "work_of_adhesion_J_per_m2": 0.54, "work_to_part_J_per_m2": 0.54, "work_to_part_before_sides_relax_J_per_m2": 0.62, "work_to_part_by_PET_MAD_J_per_m2": 0.31, "given_back_as_sides_relax_J_per_m2": {"film": 0.04, "ceramic": 0.03}, "contact_angle_degrees": 125, "metal_surface_energy_J_per_m2": 1.24, "ceramic_surface_energy_mean_of_both_faces_J_per_m2": 1.73, "first_layer_above_highest_ceramic_atom_angstrom": 2.06, "first_layer_to_nearest_ceramic_atom": {"Ag–O": {"least_angstrom": 2.37, "mean_angstrom": 3.36, "film_atoms": 6, "film_atoms_near_the_least": 1, "near_means_within_angstrom": 0.35}, "Ag–Al": {"least_angstrom": 3.65, "mean_angstrom": 4.52, "film_atoms": 6, "film_atoms_near_the_least": 1, "near_means_within_angstrom": 0.35}, "Ag–Li": {"least_angstrom": 2.67, "mean_angstrom": 3.15, "film_atoms": 6, "film_atoms_near_the_least": 3, "near_means_within_angstrom": 0.35}}, "in_the_top_angstrom_of_a_cell_of_the_bare_face": "2 Li and 2 O", "area_angstrom2": 41.6, "film_principal_strains": [0.0303, -0.0653], "angle_as_laid_between_film_shortest_in_plane_bond_and_face_shortest_repeat_degrees": 27.6, "k_mesh": [5, 3, 1], "electron_barrier_with_HSE06_edges_eV": 3.21, "ceramic_HSE06_gap_on_its_mesh_eV": 6.59, "barrier_range_over_the_middle_atoms_eV": 0.21, "barrier_definition": "The bulk's HSE06 conduction edge, lined up on the electrostatic potential at the slab's middle atoms, less the slab's r²SCAN+rVV10 Fermi level. The range is the span of those atoms' line-ups. That span is between single sites of a thin, relaxed slab, and isn't the mean's error. In 173 test designs the innermost atoms alone moved the mean by at most about 0.25 eV.", "bulk_HSE06_and_r2SCAN_edges_seconds_on_16_CPUs": 29, "crystals": ["LiAlO₂ is indexed in P41212, with a = 5.143 Å, c = 6.233 Å, as DFT relaxed it. It started from the Crystallography Open Database's entry 4002659, which PET-MAD relaxed first."], "structure_relaxed_by_PET_MAD": {"cell_angstrom": [[0.0, 5.143, 0.0], [-8.081, 0.0, 0.0], [0.0, 0.0, 31.928]], "elements": ["O", "Al", "O", "O", "Al", "Al", "O", "O", "Al", "O", "Li", "O", "Li", "Li", "O", "Li", "O", "Al", "O", "O", "Al", "Al", "O", "O", "Al", "O", "Li", "O", "Li", "Li", "O", "Li", "O", "Al", "O", "O", "Al", "Al", "O", "O", "Al", "O", "Li", "O", "Li", "Li", "O", "Li", "Ag", "Ag", "Ag", "Ag", "Ag", "Ag", "Ag", "Ag", "Ag", "Ag", "Ag", "Ag", "Ag", "Ag", "Ag", "Ag", "Ag", "Ag", "Ag", "Ag", "Ag", "Ag", "Ag", "Ag"], "positions_angstrom": [[-4.962, 1.299, 5.5], [-6.441, 0.74, 6.029], [-7.016, 4.312, 5.919], [-2.26, 0.896, 6.5], [-2.227, 4.379, 6.811], [-3.824, 1.706, 6.714], [-3.62, 3.436, 6.876], [-7.287, 1.692, 7.191], [-7.358, 3.442, 7.348], [-0.974, 3.696, 7.739], [-1.046, 1.598, 7.747], [-4.386, 1.087, 8.312], [-4.598, 4.178, 8.351], [-6.155, 1.641, 8.861], [-6.369, 3.68, 8.8], [-1.721, 3.531, 9.482], [-1.756, 1.491, 9.534], [-3.392, 0.911, 9.764], [-3.394, 4.293, 9.971], [-7.113, 0.866, 10.343], [-6.919, 4.253, 10.374], [-0.527, 1.671, 10.778], [-0.321, 3.424, 10.824], [-4.084, 1.718, 11.161], [-4.077, 3.472, 11.372], [-5.701, 4.071, 11.636], [-5.734, 0.961, 11.809], [-1.09, 1.079, 12.341], [-1.248, 4.165, 12.362], [-2.892, 1.599, 12.813], [-3.061, 3.651, 12.801], [-6.503, 3.52, 13.295], [-6.53, 1.522, 13.453], [-0.059, 0.888, 13.764], [-0.05, 4.27, 13.975], [-3.84, 0.853, 14.36], [-3.586, 4.23, 14.378], [-5.344, 1.687, 14.767], [-5.093, 3.44, 14.81], [-0.775, 1.666, 15.196], [-0.718, 3.439, 15.412], [-2.337, 4.086, 15.599], [-2.434, 0.904, 15.735], [-6.056, 1.124, 16.242], [-6.003, 4.488, 16.065], [-6.503, 2.544, 17.205], [-7.701, 3.864, 16.72], [-7.848, 0.629, 16.596], [-5.61, 8.946, 19.42], [-4.316, 6.362, 19.104], [-8.321, 8.905, 19.065], [-6.999, 6.337, 19.444], [-11.032, 8.909, 19.038], [-9.696, 6.32, 19.161], [-5.665, 5.378, 21.751], [-4.285, 7.893, 21.674], [-8.39, 5.327, 21.661], [-7.013, 7.965, 21.725], [-11.069, 5.322, 21.568], [-9.689, 7.925, 21.546], [-5.671, 6.954, 24.075], [-4.324, 4.382, 24.075], [-8.364, 6.954, 24.075], [-7.018, 4.382, 24.075], [-11.058, 6.954, 24.075], [-9.711, 4.382, 24.075], [-5.671, 8.668, 26.428], [-4.324, 6.096, 26.428], [-8.364, 8.668, 26.428], [-7.018, 6.096, 26.428], [-11.058, 8.668, 26.428], [-9.711, 6.096, 26.428]]}, "structure_relaxed_by_DFT": {"cell_angstrom": [[0.0, 5.143, 0.0], [-8.081, 0.0, 0.0], [0.0, 0.0, 31.928]], "elements": ["O", "Al", "O", "O", "Al", "Al", "O", "O", "Al", "O", "Li", "O", "Li", "Li", "O", "Li", "O", "Al", "O", "O", "Al", "Al", "O", "O", "Al", "O", "Li", "O", "Li", "Li", "O", "Li", "O", "Al", "O", "O", "Al", "Al", "O", "O", "Al", "O", "Li", "O", "Li", "Li", "O", "Li", "Ag", "Ag", "Ag", "Ag", "Ag", "Ag", "Ag", "Ag", "Ag", "Ag", "Ag", "Ag", "Ag", "Ag", "Ag", "Ag", "Ag", "Ag", "Ag", "Ag", "Ag", "Ag", "Ag", "Ag"], "positions_angstrom": [[-4.962, 1.299, 5.5], [-6.441, 0.74, 6.029], [-7.016, 4.312, 5.919], [-2.26, 0.896, 6.5], [-2.227, 4.379, 6.811], [-3.824, 1.706, 6.714], [-3.62, 3.436, 6.876], [-7.287, 1.692, 7.191], [-7.358, 3.442, 7.348], [-0.974, 3.696, 7.739], [-1.046, 1.598, 7.747], [-4.386, 1.087, 8.312], [-4.598, 4.178, 8.351], [-6.155, 1.641, 8.861], [-6.369, 3.68, 8.8], [-1.721, 3.531, 9.482], [-1.756, 1.491, 9.534], [-3.392, 0.911, 9.764], [-3.394, 4.293, 9.971], [-7.113, 0.866, 10.343], [-6.919, 4.253, 10.374], [-0.527, 1.671, 10.778], [-0.321, 3.424, 10.824], [-4.084, 1.718, 11.161], [-4.077, 3.472, 11.372], [-5.701, 4.073, 11.635], [-5.734, 0.963, 11.803], [-1.095, 1.074, 12.339], [-1.25, 4.166, 12.366], [-2.899, 1.598, 12.805], [-3.059, 3.647, 12.802], [-6.508, 3.517, 13.281], [-6.537, 1.528, 13.439], [-0.065, 0.898, 13.762], [-0.04, 4.28, 13.993], [-3.845, 0.852, 14.35], [-3.59, 4.229, 14.377], [-5.349, 1.684, 14.752], [-5.098, 3.434, 14.797], [-0.784, 1.675, 15.194], [-0.734, 3.447, 15.42], [-2.346, 4.098, 15.6], [-2.451, 0.916, 15.713], [-6.067, 1.119, 16.222], [-6.063, 4.485, 15.981], [-6.459, 2.563, 17.171], [-7.717, 3.866, 16.736], [-7.862, 0.651, 16.584], [-5.621, 8.94, 19.397], [-4.312, 6.35, 19.19], [-8.324, 8.887, 19.027], [-7.005, 6.323, 19.391], [-11.033, 8.892, 19.154], [-9.701, 6.305, 19.219], [-5.65, 5.392, 21.678], [-4.283, 7.914, 21.63], [-8.366, 5.317, 21.602], [-7.008, 7.96, 21.648], [-11.049, 5.341, 21.596], [-9.681, 7.93, 21.556], [-5.664, 6.96, 23.977], [-4.317, 4.389, 23.977], [-8.357, 6.96, 23.977], [-7.01, 4.389, 23.977], [-11.051, 6.96, 23.977], [-9.704, 4.389, 23.977], [-5.664, 8.674, 26.33], [-4.317, 6.103, 26.33], [-8.357, 8.674, 26.33], [-7.01, 6.103, 26.33], [-11.051, 8.674, 26.33], [-9.704, 6.103, 26.33]]}, "run_times": ["search of a film's placings with PET-MAD (72 atoms): 47 s on 16 vCPUs (AMD EPYC).", "r²SCAN+rVV10 relaxation of a slab, 5 runs (24 to 72 atoms): 44 to 123 s each on 16 vCPUs (AMD EPYC, Intel Xeon).", "r²SCAN+rVV10 levels of a slab (72 atoms): 117 s on 16 vCPUs (Intel Xeon)."]}